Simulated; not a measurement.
{"formula": "Hf6MnSb2", "space_group": "P-62m", "property": "altermagnetism and spin splitting", "method": {"name": "r²SCAN", "program": "dft", "known_error": "Its classing of a given order agreed with a second analysis for all 137 antiferromagnets in our tests, so it is as sure as the calculated order and structure."}, "notes": ["The values leave out spin–orbit coupling.", "The remaining notes are on the crystal's structure and ground state.", "r²SCAN can give a metal moments that are too large, or that the real one lacks, and can choose the wrong order."], "values": {"is_altermagnet": false, "largest_spin_moment_within_a_sphere_μB": 2.65}, "structure": {"cell": {"a": 7.664, "c": 3.696}, "sites": [["Hf", "3f", 0.3961, 0, 0], ["Hf", "3g", 0.7583, 0, 0.5], ["Mn", "1a", 0, 0, 0], ["Sb", "2d", "1/3", "2/3", 0.5]], "relaxed_in": "r²SCAN", "starting_structure": "a calculated one from the Open Quantum Materials Database"}, "ground_state": {"method": "r²SCAN", "program": "dft", "energy_above_hull_meV_per_atom": 0, "magnetic_order": "antiferromagnetic"}, "notes_on_the_results": {"notes": ["In the calculated order, spins are parallel out to 7.39 Å, and opposed in 2/3 of the Mn–Mn pairs at 7.66 Å and in 2/3 at 8.51 Å. The real crystal's pattern can be another.", "It isn't an altermagnet, since a translation takes one spin's atoms to the other's, which makes the two spins' bands the same at every k-point. None of the orders that were searched is one."]}}